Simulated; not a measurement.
{"formula": "KTmS2", "space_group": "R-3m", "property": "Seebeck coefficient against doping and temperature", "of": {"carriers": "electrons"}, "method": {"name": "Boltzmann equation at a constant relaxation time, on r²SCAN's bands with spin–orbit coupling", "program": "VASP 6.6.1 and BoltzTraP2 26.3.1", "known_error": "In our only tests with gaps over 1 eV in r²SCAN, on three oxides and TiCoSb, whose gaps reach 2.2 eV, it fell short of all 14 measured coefficients, typically by a third."}, "notes": ["The bands are VASP's, with its own PAW files, since our DFT code can't give spin–orbit coupling with the PAW files that we made to hold 4f in the core. So their gap without the coupling can differ from the ground state's.", "BoltzTraP2 interpolated the bands from 245 k-points that symmetry leaves distinct, and misses further points near the edges by about 1 meV.", "Each mass is that of one parabolic band with as many electrons and the same conductivity or Seebeck coefficient.", "The values without an axis are for grains of all orientations side by side.", "While one sign of carrier conducts, the coefficient depends on how the relaxation time changes with energy, and not on its length. The second set of values has scattering in proportion to the density of states, which in doped crystals missed measurements by more, nearly always falling short, and sometimes had the wrong sign.", "The highest power factor is sought among the dopings of 10¹⁷ to 10²¹ per cm³ that give the coefficient the carriers' own sign, and leave the Fermi level within 0.5 eV of the gap.", "Doping only moves the Fermi level in the static crystal's bands, which is crude at 10²¹ per cm³. Phonon drag and polarons are left out, and whether the crystal can be so doped or so heated isn't calculated.", "The remaining notes are on the crystal's structure and ground state.", "Tm is calculated as trivalent, with its 4f electrons held in the core, so their moment and levels are left out. Its PAW file is pslibrary's, regenerated with an added f projector that was set by agreement with VASP.", "Tm's empty 4f level may really lie below the conduction band, and narrow the gap.", "The gap in r²SCAN is usually too narrow, unless a real 4f level lies inside it."], "structure": {"cell": {"a": 3.977, "c": 21.913}, "sites": [["K", "3a", 0, 0, 0], ["Tm", "3b", 0, 0, 0.5], ["S", "6c", 0, 0, 0.2333]], "relaxed_in": "r²SCAN", "starting_structure": "a measured one from the Crystallography Open Database"}, "values": {"net_doping_per_cm3": [1e+18, 1e+19, 1e+20, 1e+21], "seebeck_coefficient_microvolt_per_K": {"300 K": [-537, -340, -157, -43], "600 K": [-628, -430, -238, -85], "900 K": [-683, -485, -290, -120]}, "seebeck_coefficient_with_scattering_by_density_of_states_microvolt_per_K": {"300 K": [-486, -291, -118, -23], "600 K": [-577, -380, -191, -49], "900 K": [-629, -431, -238, -75]}, "seebeck_coefficient_by_axis_microvolt_per_K": {"a": {"300 K": [-538, -341, -158, -45], "600 K": [-630, -432, -240, -88], "900 K": [-686, -488, -294, -126]}, "c": {"300 K": [-535, -338, -155, -39], "600 K": [-622, -425, -232, -72], "900 K": [-670, -472, -276, -98]}}, "conductivity_over_relaxation_time_1e18_per_ohm_m_s": {"300 K": [0.051, 0.51, 5.0, 46], "600 K": [0.049, 0.49, 4.9, 45], "900 K": [0.047, 0.47, 4.7, 44]}, "conductivity_over_relaxation_time_by_axis_1e18_per_ohm_m_s": {"a": {"300 K": [0.058, 0.58, 5.7, 53], "600 K": [0.056, 0.56, 5.6, 53], "900 K": [0.055, 0.55, 5.4, 52]}, "c": {"300 K": [0.038, 0.38, 3.7, 31], "600 K": [0.036, 0.36, 3.5, 30], "900 K": [0.033, 0.33, 3.3, 28]}}, "fermi_level_above_the_conduction_band_bottom_eV": {"300 K": [-0.1, -0.04, 0.04, 0.24], "600 K": [-0.25, -0.13, 0.0, 0.23], "900 K": [-0.42, -0.24, -0.05, 0.21]}, "conductivity_mass_in_electron_masses": {"300 K": [0.55, 0.55, 0.56, 0.62], "600 K": [0.57, 0.57, 0.58, 0.63], "900 K": [0.59, 0.59, 0.6, 0.64]}, "seebeck_mass_in_electron_masses": {"300 K": [1.4, 1.4, 1.4, 1.5], "600 K": [1.4, 1.4, 1.4, 1.5], "900 K": [1.4, 1.4, 1.4, 1.5]}, "highest_power_factor_over_relaxation_time_1e10_W_per_m_K2_s": {"300 K": 13, "600 K": 35, "900 K": 63}, "doping_at_that_power_factor_per_cm3": {"300 K": 2e+20, "600 K": 4e+20, "900 K": 8e+20}, "seebeck_coefficient_at_that_power_factor_microvolt_per_K": {"300 K": -129, "600 K": -134, "900 K": -134}, "gap_of_these_bands_eV": 2.71}, "ground_state": {"method": "r²SCAN", "program": "our DFT code", "energy_above_hull_meV_per_atom": 0, "magnetic_order_without_4f_moments": "none"}, "notes_on_the_results": {"notes": ["The bands have a gap of 2.71 eV, against a gap of 2.77 eV without spin–orbit coupling. The 4f electrons of Tm are held in the core. That leaves out their moments, which would scatter the carriers, and their levels, which may lie in the gap and trap them.", "Within 0.3 eV of their bottom, the conduction bands have minima at the zone-boundary point k = (0, 0.5, 1) (3 valleys). Here k is in the reciprocal axes of the conventional cell. Valleys with a barrier of under 15 meV between them count as one."]}, "run_times": {"this_property": ["VASP, r²SCAN single point, 2 runs (4 atoms): 17 s (49 k-points, light settings) and 24 s (242 k-points) on 4 vCPUs.", "VASP, r²SCAN single point with band energies (4 atoms, 108 k-points, bands at 118 k-points): 62 s on 4 vCPUs (Intel Xeon).", "VASP, r²SCAN+SOC single point with band energies, 3 runs (4 atoms, 108 k-points): from 5.4 min (bands at 50 k-points) to 13 min (bands at 133 k-points) on 4 vCPUs, summing to 31 min.", "BoltzTraP2, band interpolation and Boltzmann transport (4 atoms, 4 bands, 245 irreducible k-points): 5 s on 4 vCPUs (AMD EPYC).", "BoltzTraP2, band interpolation and search for valleys (4 atoms, 4 bands, 245 irreducible k-points): 4 s on 4 vCPUs (AMD EPYC).", "Together these used 2.2 vCPU-hours."]}}